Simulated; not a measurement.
{"material": "amorphous Ca₂Y₂O₅ on GaN", "family": "amorphous insulators on GaN and silicon carbide", "design": {"channel": "GaN", "host": "Y", "guest": "Ca", "share": 0.5, "nitrogen": 0}, "what": "one cell of amorphous Ca₂Y₂O₅", "formula": "Ca24Y24O60", "method": "Quenched from the melt with the learned potential PET-MAD, which also gave the vibrations, and relaxed with its cell in r²SCAN (our DFT code). The gap with vibrations is from one snapshot, so its difference from the gap at rest is noisy. A gap is at Γ. It passes over one filled level for every 20 anions, and up to as many empty ones that are spread over fewer than ten atoms. The optical permittivity is from r²SCAN in VASP.", "check_against_measurements": {"summary": "Barriers for holes were compared with 18 photoemission values from three groups, mostly of simple oxides on GaN. A change of insulator within one group's values was 0.63 eV off, against 1.03 eV for predicting no change, but among the metal oxides alone it was hardly better than predicting no change. Barriers for electrons failed the same check (1.6 eV off, no better than no change), and oxynitrides, the interface's own dipole and the other properties are unchecked.", "properties": {"barrier for holes": {"bar": "missed, with an error in a change of 0.63 eV, where 0.5 was allowed and predicting no change gives 1.03", "least_change_taken_as_resolved": "0.65 eV"}}, "failed": {"barrier for electrons": "an error in a change of 1.63 eV, against a bar of 0.50 and 1.60 for predicting no change"}}, "known_limit": "Against 12 measured cases on GaN and SiC, ten of this method's conduction edges were within about 0.8 eV, as often high as low. MgO's was about 3 eV too low, and that of an oxide of Al and Ti 1.5 eV too high. So a change in the barrier for electrons between insulators was no better than predicting none.", "caveats": ["By our own rule, a cell is partly crystallised if its cations' strongest Bragg peak is over half a perfect crystal's. Glassy ones have 0.15 to 0.4 of it, and some lie between.", "The hybrid's gaps of these glasses can miss those of real films by about 2 eV either way. Silica's is 9.9 eV against a measured 8.9 (Afanas'ev and Stesmans, 2000), and MgO's barriers on GaN are 2.3 eV for holes and 0.1 for electrons, against a measured 1.2 and 2.8 (Supardan and colleagues, 2019)."], "quench_ps": 14.1, "partly_crystallised": false, "density_g_cm3": 3.883, "optical_permittivity_zz": 3.431, "gap_ev": {"r2scan": 3.74, "hse06": 4.693, "dielectric_dependent_pbe0": 5.781, "dielectric_dependent_pbe0_with_vibrations": 5.435}, "cations": {"Ca": {"anions_around": 5.292, "median_bond_angstrom": 2.336}, "Y": {"anions_around": 6.0, "median_bond_angstrom": 2.274}}, "largest_force_left_ev_angstrom": 0.039, "structure_from_learned_potential": {"lattice_angstrom": [[12.111, 0.0, 0.0], [0.0, 12.111, 0.0], [0.0, 0.0, 12.111]], "sites_fractional": [["Y", 0.5123, 0.081, 0.704], ["O", 0.8229, 0.0257, 0.1916], ["O", 0.1772, 0.5961, 0.8915], ["Y", 0.1224, 0.6169, 0.0622], ["Ca", 0.1745, 0.4092, 0.8654], ["Y", 0.3577, 0.6209, 0.8422], ["O", 0.6542, 0.3125, 0.3375], ["Ca", 0.596, 0.5041, 0.3219], ["Ca", 0.4484, 0.8274, 0.7208], ["O", 0.7867, 0.8499, 0.8558], ["Ca", 0.7037, 0.3499, 0.059], ["O", 0.5757, 0.4547, 0.1387], ["Y", 0.9931, 0.5894, 0.8177], ["Ca", 0.6031, 0.5854, 0.9956], ["Ca", 0.0223, 0.1266, 0.8132], ["Ca", 0.4759, 0.9838, 0.4105], ["Y", 0.1952, 0.8414, 0.7717], ["Y", 0.9897, 0.388, 0.089], ["Ca", 0.3916, 0.5179, 0.1565], ["O", 0.6398, 0.1828, 0.1188], ["O", 0.6358, 0.0814, 0.4267], ["O", 0.3944, 0.8724, 0.2729], ["O", 0.408, 0.3954, 0.324], ["Y", 0.9382, 0.9259, 0.2852], ["O", 0.1696, 0.4258, 0.0669], ["O", 0.5947, 0.0001, 0.853], ["Ca", 0.8962, 0.5001, 0.5746], ["O", 0.0756, 0.4942, 0.6854], ["O", 0.44, 0.1405, 0.2857], ["O", 0.3278, 0.8114, 0.8937], ["O", 0.8795, 0.9537, 0.4657], ["O", 0.9891, 0.8676, 0.0994], ["O", 0.9295, 0.253, 0.717], ["O", 0.7779, 0.5391, 0.3885], ["Y", 0.5088, 0.286, 0.2123], ["O", 0.6585, 0.428, 0.9004], ["Y", 0.3635, 0.7957, 0.0628], ["O", 0.009, 0.4254, 0.4145], ["O", 0.4658, 0.2146, 0.5814], ["Ca", 0.8669, 0.7023, 0.1277], ["O", 0.9166, 0.0357, 0.9456], ["Y", 0.9499, 0.8488, 0.606], ["O", 0.9172, 0.0085, 0.7025], ["Y", 0.0076, 0.6056, 0.3551], ["Ca", 0.521, 0.079, 0.0092], ["Y", 0.3593, 0.2344, 0.4254], ["O", 0.2624, 0.0782, 0.0682], ["Y", 0.0854, 0.0193, 0.0687], ["O", 0.3011, 0.0591, 0.4429], ["Ca", 0.1507, 0.6457, 0.5896], ["O", 0.1225, 0.9671, 0.8891], ["O", 0.6834, 0.7221, 0.0955], ["Ca", 0.7268, 0.6973, 0.7492], ["O", 0.7681, 0.7921, 0.6026], ["O", 0.6474, 0.845, 0.3767], ["Y", 0.8367, 0.3659, 0.3644], ["O", 0.9666, 0.6722, 0.5226], ["O", 0.9561, 0.4224, 0.9182], ["O", 0.182, 0.6113, 0.4065], ["O", 0.5245, 0.9355, 0.5928], ["O", 0.8018, 0.3324, 0.5458], ["O", 0.2523, 0.3312, 0.5353], ["Ca", 0.626, 0.8362, 0.946], ["O", 0.1846, 0.2303, 0.7794], ["O", 0.2492, 0.6891, 0.1603], ["O", 0.4407, 0.1837, 0.8421], ["Y", 0.8158, 0.3644, 0.8101], ["O", 0.1339, 0.8742, 0.5942], ["Ca", 0.2801, 0.0894, 0.8716], ["Ca", 0.6387, 0.2453, 0.5205], ["Ca", 0.0576, 0.1742, 0.3535], ["Y", 0.8833, 0.148, 0.5705], ["O", 0.0421, 0.2034, 0.072], ["O", 0.3568, 0.4407, 0.8171], ["Ca", 0.3183, 0.7158, 0.3314], ["Y", 0.8504, 0.1479, 0.0632], ["O", 0.3022, 0.7098, 0.6904], ["Ca", 0.2065, 0.4274, 0.3859], ["O", 0.0642, 0.1476, 0.5391], ["Ca", 0.0875, 0.3179, 0.6223], ["O", 0.3187, 0.9896, 0.7186], ["O", 0.0941, 0.0171, 0.256], ["O", 0.8718, 0.1851, 0.382], ["Ca", 0.4834, 0.3494, 0.9131], ["Y", 0.721, 0.1371, 0.2885], ["O", 0.9678, 0.6771, 0.9748], ["Ca", 0.3451, 0.302, 0.6949], ["O", 0.9097, 0.7503, 0.2997], ["O", 0.9918, 0.5502, 0.1761], ["Y", 0.5709, 0.7965, 0.2258], ["O", 0.3957, 0.3111, 0.0723], ["O", 0.7725, 0.2123, 0.9135], ["Y", 0.2326, 0.2574, 0.1173], ["O", 0.7005, 0.1019, 0.6516], ["Y", 0.6965, 0.9426, 0.5282], ["O", 0.4245, 0.6306, 0.0145], ["O", 0.8328, 0.5416, 0.7433], ["O", 0.8487, 0.3109, 0.1708], ["Ca", 0.7824, 0.7183, 0.4309], ["Y", 0.7712, 0.0391, 0.8143], ["Ca", 0.2885, 0.0264, 0.2562], ["O", 0.5116, 0.9001, 0.0757], ["O", 0.5538, 0.7033, 0.8234], ["O", 0.0239, 0.7648, 0.7632], ["Y", 0.9546, 0.8536, 0.9152], ["O", 0.4822, 0.646, 0.2728], ["O", 0.2115, 0.2569, 0.2916], ["Y", 0.2014, 0.0353, 0.5804]]}, "structure_after_r2scan": {"lattice_angstrom": [[12.256, -0.006, -0.145], [-0.006, 11.806, -0.324], [-0.145, -0.324, 11.996]], "sites_fractional": [["Y", 0.4995, 0.0949, 0.6937], ["O", 0.7948, 0.9592, 0.1802], ["O", 0.1764, 0.6074, 0.901], ["Y", 0.1142, 0.6664, 0.0618], ["Ca", 0.1906, 0.415, 0.9039], ["Y", 0.3679, 0.6423, 0.8587], ["O", 0.65, 0.3387, 0.331], ["Ca", 0.6311, 0.5194, 0.2797], ["Ca", 0.4349, 0.8372, 0.7132], ["O", 0.7542, 0.8548, 0.8704], ["Ca", 0.7023, 0.3222, 0.0468], ["O", 0.557, 0.434, 0.1119], ["Y", 0.0006, 0.593, 0.8211], ["Ca", 0.6061, 0.5763, 0.9972], ["Ca", 0.0029, 0.1584, 0.8653], ["Ca", 0.4637, 0.9759, 0.4175], ["Y", 0.1954, 0.8531, 0.8095], ["Y", 0.0137, 0.3954, 0.111], ["Ca", 0.3759, 0.5275, 0.1496], ["O", 0.6448, 0.1548, 0.121], ["O", 0.6449, 0.0745, 0.417], ["O", 0.3802, 0.8646, 0.2778], ["O", 0.3713, 0.3667, 0.2793], ["Y", 0.9212, 0.9551, 0.3106], ["O", 0.2005, 0.4311, 0.0995], ["O", 0.5669, 0.0105, 0.8517], ["Ca", 0.8883, 0.5047, 0.5726], ["O", 0.0557, 0.5078, 0.6649], ["O", 0.4564, 0.1261, 0.2928], ["O", 0.3632, 0.8407, 0.9005], ["O", 0.8718, 0.9659, 0.4888], ["O", 0.1547, 0.8407, 0.0101], ["O", 0.9317, 0.2625, 0.7277], ["O", 0.8142, 0.5326, 0.377], ["Y", 0.517, 0.2789, 0.2146], ["O", 0.6705, 0.4202, 0.8998], ["Y", 0.3334, 0.838, 0.0809], ["O", 0.0202, 0.3935, 0.3222], ["O", 0.4746, 0.233, 0.5707], ["Ca", 0.8503, 0.7136, 0.1313], ["O", 0.9383, 0.0228, 0.9992], ["Y", 0.9471, 0.8466, 0.6104], ["O", 0.9001, 0.9993, 0.7403], ["Y", 0.9969, 0.6007, 0.3446], ["Ca", 0.4822, 0.0735, 0.0199], ["Y", 0.3572, 0.2323, 0.4258], ["O", 0.2905, 0.0409, 0.086], ["Y", 0.1108, 0.0188, 0.0593], ["O", 0.3021, 0.057, 0.4642], ["Ca", 0.1432, 0.6604, 0.5915], ["O", 0.1281, 0.0172, 0.8636], ["O", 0.6805, 0.6566, 0.1548], ["Ca", 0.7157, 0.6971, 0.7468], ["O", 0.7612, 0.7857, 0.5967], ["O", 0.6367, 0.8493, 0.357], ["Y", 0.8355, 0.3395, 0.3334], ["O", 0.9588, 0.6773, 0.5173], ["O", 0.984, 0.4325, 0.9277], ["O", 0.1693, 0.607, 0.4072], ["O", 0.5205, 0.9317, 0.5875], ["O", 0.8288, 0.3023, 0.5131], ["O", 0.2491, 0.3421, 0.5274], ["Ca", 0.5757, 0.8422, 0.9374], ["O", 0.1941, 0.2627, 0.7748], ["O", 0.2588, 0.6885, 0.1638], ["O", 0.4325, 0.2152, 0.8097], ["Y", 0.8324, 0.3756, 0.8315], ["O", 0.1272, 0.8752, 0.6027], ["Ca", 0.2805, 0.1286, 0.8646], ["Ca", 0.6444, 0.2441, 0.4978], ["Ca", 0.0552, 0.1887, 0.3568], ["Y", 0.8837, 0.1425, 0.5934], ["O", 0.0977, 0.2156, 0.0474], ["O", 0.3671, 0.4593, 0.8511], ["Ca", 0.3079, 0.7077, 0.3412], ["Y", 0.8392, 0.1271, 0.1111], ["O", 0.2932, 0.7149, 0.7077], ["Ca", 0.2051, 0.4248, 0.3661], ["O", 0.055, 0.1467, 0.5405], ["Ca", 0.0922, 0.3221, 0.635], ["O", 0.3242, 0.0018, 0.7221], ["O", 0.0796, 0.0047, 0.2447], ["O", 0.8854, 0.1512, 0.2932], ["Ca", 0.4904, 0.3501, 0.9235], ["Y", 0.6381, 0.0163, 0.2439], ["O", 0.9469, 0.7096, 0.9739], ["Ca", 0.3525, 0.337, 0.6917], ["O", 0.9168, 0.7682, 0.2994], ["O", 0.9927, 0.5774, 0.1611], ["Y", 0.5421, 0.7604, 0.219], ["O", 0.4129, 0.2468, 0.0519], ["O", 0.8012, 0.2009, 0.925], ["Y", 0.2596, 0.2576, 0.137], ["O", 0.6949, 0.104, 0.657], ["Y", 0.6882, 0.9431, 0.5305], ["O", 0.4532, 0.6781, 0.0426], ["O", 0.8332, 0.5429, 0.7488], ["O", 0.853, 0.3237, 0.1444], ["Ca", 0.7844, 0.7212, 0.4169], ["Y", 0.743, 0.0459, 0.8247], ["Ca", 0.2658, 0.022, 0.279], ["O", 0.5312, 0.9145, 0.1109], ["O", 0.5437, 0.6927, 0.8133], ["O", 0.0226, 0.769, 0.7644], ["Y", 0.9307, 0.8687, 0.8932], ["O", 0.4693, 0.6201, 0.2974], ["O", 0.2168, 0.2114, 0.2995], ["Y", 0.1935, 0.0389, 0.598]]}, "run_times": ["r²SCAN and HSE06 on the channel's crystal in our DFT code (4 atoms): 11 s on 16 vCPUs (Intel Xeon).", "melt, quench and vibrations of the glass with PET-MAD, 6 runs (108 atoms): 1,524 to 2,472 s each on 4 vCPUs (AMD EPYC).", "r²SCAN relaxation of the glass in our DFT code, 6 runs (108 atoms): 68 to 1,044 s each on 16 vCPUs (AMD EPYC, Intel Xeon).", "levels of the glass in our DFT code, once with HSE06 and twice with dielectric-dependent PBE0, 6 runs (108 atoms): 237 to 652 s each on 16 vCPUs (AMD EPYC, Intel Xeon).", "melt and quench of the insulator on the channel with PET-MAD, 10 runs (285 atoms): 1,079 to 2,873 s each on 16 vCPUs (AMD EPYC, Intel Xeon).", "r²SCAN relaxation of the stack in our DFT code, 10 runs (375 atoms): 447 to 1,017 s each on 16 vCPUs (AMD EPYC, Intel Xeon)."]}